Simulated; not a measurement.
{"material": "amorphous Ge₁₈Te₅₈Se₂₄", "family": "selector and phase-change alloys", "design": {"base": "Te", "second": "Ge", "second_percent": 18, "third": "Se", "third_percent": 24, "fourth": null, "fourth_percent": 0}, "nominal_atomic_percent": {"Ge": 18.0, "Se": 24.0, "Te": 58.0}, "method": "One cell of this glass, which learned potentials quenched from the melt and DFT then relaxed. One cell's values scatter about the glass's. The melts were cooled under a load, which was chosen to bring six trial glasses near their measured densities. So fast a quench leaves more disorder than a real glass has, and the composition may really crystallise or unmix. VASP then calculated the cells in r²SCAN+rVV10 at one k-point, without spin. A cell counts as relaxed if no force is over 0.15 eV/Å. A learned potential proposes how the ions follow a strain or a field, and directions in which it slides are pinned. That can leave one cell's modulus a fifth too high. The moduli are Voigt's averages, an upper bound. Neighbours are counted within 0.4 Å of the sum of their covalent radii but not across four-membered rings, and their means are over the atoms. The mean bond length averages each kind of bond's median. The formation energy is from the elements' crystals and molecules, whose runs had their own cutoff and k-meshes, with no correction. The electrons' responses are plain r²SCAN's. The spectrum is of independent electrons on a finer mesh, with the empty bands raised by HSE06's shift. Tauc's line is fitted where α is 100,000 to 400,000 per cm. The index is at 1550 nm, from that spectrum alone. The index leaves out the defects' absorption, below the Tauc gap or under 0.25 eV in r²SCAN. A nearly gapless cell's index can be a fifth from the others'.", "check_against_measurements": {"summary": "Against measurements on chalcogenide films and glasses, this method's mean error, and its root-mean-square error in a change, were: density 3% low and 4% (32 cases, and 1 with no value); Young's modulus 14% low and 20% (32 cases); index 7% high and 11% (18 cases); dielectric constant κ 4% high and 24% (8 cases, and 2 with no value); Tauc gap 22% low and 29% (27 cases). Over amorphous materials of all sorts, they were 1% high and 2% for 50 bond lengths, and 1% high and 13% for 53 coordination numbers. Between like materials the Tauc gap did no better than predicting no change. There were too few cases to judge dielectric constant κ. No formation energy or thermal conductivity was compared.", "properties": {"density": {"bar": "met", "least_change_taken_as_resolved": "10%"}, "Young's modulus": {"bar": "missed, with an error in a change of 20%, against a bar of 13% and 44% for predicting no change", "least_change_taken_as_resolved": "22%"}, "refractive index": {"bar": "missed, with an error in a change of 11%, against a bar of 3.5% and 22% for predicting no change", "least_change_taken_as_resolved": "13%"}, "mean bond length": {"bar": "missed, with an error in a change of 2.7% among films, against a bar of 2% and 22% for predicting no change", "least_change_taken_as_resolved": "4%"}, "mean coordination number": {"bar": "missed, with an error in a change of 13% (15% among films), against a bar of 10% and 69% for predicting no change", "least_change_taken_as_resolved": "17%"}}, "failed": {"Tauc gap, between like materials": "an error in a change of 29%, against a bar of 9% and 24% for predicting no change"}}, "atoms_in_the_cell": {"Ge": 18, "Se": 24, "Te": 58}, "density_g_per_cm3": 5.057, "youngs_modulus_gpa": 17.384, "mean_coordination": 2.42, "mean_bond_length_angstrom": 2.6, "formation_energy_ev_per_atom": -0.008, "bulk_modulus_gpa": 12.879, "shear_modulus_gpa": 6.817, "failures": [], "structure_from_the_learned_potential": {"cubic_cell_side_angstrom": 15.021, "positions_angstrom": {"Ge": [[8.691, 7.898, 14.627], [3.171, 7.355, 10.28], [12.717, 4.739, 3.932], [11.454, 13.074, 0.526], [10.907, 7.712, 2.423], [6.249, 10.295, 4.779], [0.05, 7.671, 11.831], [1.83, 4.549, 12.581], [13.063, 4.589, 11.884], [8.232, 13.402, 10.226], [2.235, 10.633, 11.795], [4.448, 10.233, 8.234], [6.956, 10.418, 8.4], [8.384, 14.763, 0.223], [13.072, 10.571, 1.39], [11.672, 8.0, 4.767], [8.485, 10.306, 11.904], [13.494, 9.806, 7.129]], "Se": [[3.846, 8.906, 11.947], [10.105, 9.203, 13.199], [9.969, 12.005, 11.1], [7.625, 9.239, 6.419], [11.388, 11.802, 2.537], [11.834, 0.32, 1.118], [12.491, 8.319, 0.74], [14.972, 10.003, 12.183], [9.42, 12.807, 14.419], [9.309, 0.503, 10.065], [6.367, 13.538, 11.581], [0.896, 7.365, 9.642], [11.486, 4.034, 10.148], [6.115, 14.209, 0.663], [0.133, 3.745, 11.096], [7.881, 12.586, 7.998], [7.748, 8.902, 10.077], [12.849, 6.959, 12.173], [4.259, 7.841, 8.211], [8.842, 8.687, 1.87], [11.901, 10.259, 5.39], [13.025, 11.472, 8.748], [1.322, 6.653, 13.564], [13.223, 11.959, 14.45]], "Te": [[12.35, 3.245, 13.989], [0.645, 12.773, 6.774], [3.966, 5.012, 11.11], [12.824, 0.027, 11.738], [2.599, 3.045, 14.659], [2.831, 11.837, 9.544], [9.615, 0.301, 2.483], [1.47, 9.052, 0.975], [7.922, 12.047, 3.802], [4.03, 11.195, 5.8], [6.02, 2.618, 1.439], [0.102, 13.991, 10.787], [6.406, 5.293, 1.926], [7.788, 6.183, 5.369], [2.204, 0.583, 11.788], [5.841, 1.562, 10.248], [2.652, 12.478, 13.601], [5.144, 2.459, 4.723], [6.372, 3.899, 8.834], [0.374, 0.595, 7.958], [3.205, 1.265, 8.991], [14.329, 3.113, 2.673], [14.014, 6.915, 4.441], [14.005, 13.135, 4.536], [2.748, 1.383, 3.864], [11.212, 9.792, 9.537], [6.292, 0.424, 6.39], [9.465, 5.426, 14.233], [14.152, 4.176, 7.638], [5.409, 8.602, 2.949], [8.768, 3.072, 7.778], [10.61, 5.121, 2.413], [6.251, 8.328, 14.034], [0.822, 0.946, 14.348], [6.404, 11.14, 13.172], [12.743, 7.652, 8.387], [0.849, 2.642, 5.997], [3.319, 7.652, 4.536], [7.998, 5.124, 11.874], [11.913, 3.524, 6.184], [6.054, 2.507, 13.673], [8.663, 1.641, 13.474], [3.521, 10.819, 0.636], [3.966, 14.281, 7.133], [0.113, 10.336, 2.993], [9.92, 6.073, 10.169], [11.494, 15.009, 8.891], [14.113, 4.742, 0.482], [2.458, 5.5, 2.931], [2.928, 13.748, 2.776], [4.065, 6.217, 0.786], [0.329, 14.347, 2.188], [0.89, 9.807, 6.362], [6.428, 14.277, 3.288], [12.672, 0.812, 5.252], [8.419, 3.501, 5.086], [10.379, 14.691, 6.167], [10.236, 6.82, 6.645]]}}, "structure_relaxed_by_dft": {"cubic_cell_side_angstrom": 15.156, "positions_angstrom": {"Ge": [[8.711, 7.812, 14.673], [3.159, 7.578, 10.113], [12.681, 4.872, 4.102], [11.672, 13.17, 0.483], [10.818, 7.853, 2.457], [6.199, 10.441, 4.873], [0.12, 7.707, 11.854], [2.164, 4.684, 12.348], [13.482, 4.607, 12.162], [8.218, 13.514, 10.588], [2.269, 10.772, 11.771], [4.398, 10.469, 8.269], [6.872, 10.569, 8.542], [8.676, 14.976, 0.111], [13.103, 10.618, 1.492], [11.549, 8.194, 4.802], [8.458, 10.235, 12.009], [13.459, 9.873, 7.234]], "Se": [[3.926, 9.084, 11.787], [10.114, 9.051, 13.188], [9.938, 11.91, 11.147], [7.551, 9.4, 6.551], [11.406, 11.959, 2.521], [12.074, 0.329, 0.982], [12.462, 8.401, 0.811], [0.043, 10.026, 12.285], [9.74, 13.071, 14.321], [9.628, 0.3, 10.307], [6.663, 13.713, 12.276], [0.849, 7.448, 9.616], [11.833, 3.586, 10.733], [6.415, 14.313, 0.578], [0.335, 3.85, 11.067], [7.487, 12.868, 8.38], [7.725, 8.952, 10.094], [13.065, 6.967, 12.2], [4.031, 8.109, 7.984], [8.755, 8.736, 1.75], [11.901, 10.439, 5.483], [13.094, 11.321, 9.088], [1.496, 6.647, 13.53], [13.446, 11.935, 14.675]], "Te": [[13.089, 3.695, 14.588], [0.429, 12.843, 6.768], [4.157, 5.28, 10.776], [13.501, 0.146, 12.61], [3.201, 3.048, 14.122], [2.791, 12.104, 9.586], [9.916, 0.43, 2.366], [1.152, 9.066, 0.811], [7.929, 12.118, 3.875], [4.061, 11.53, 5.876], [6.212, 2.615, 1.262], [0.243, 14.117, 11.036], [6.421, 5.28, 1.917], [7.754, 5.9, 5.625], [2.485, 0.71, 12.555], [5.693, 1.654, 10.297], [2.547, 12.493, 13.725], [5.182, 2.474, 4.525], [6.814, 3.738, 8.861], [0.138, 0.6, 8.6], [3.052, 1.741, 9.211], [14.401, 3.253, 3.006], [13.908, 7.101, 4.528], [14.052, 13.362, 4.483], [2.735, 1.643, 3.614], [11.083, 9.725, 9.535], [5.871, 0.404, 6.355], [9.564, 5.35, 14.377], [14.403, 4.444, 7.526], [5.427, 8.695, 3.063], [8.795, 2.216, 7.702], [10.653, 5.234, 2.462], [6.296, 8.092, 13.891], [0.277, 1.585, 14.099], [6.447, 10.996, 13.412], [12.774, 7.661, 8.402], [0.929, 2.552, 6.526], [2.987, 8.195, 4.335], [8.282, 4.999, 11.924], [11.958, 3.638, 6.39], [6.398, 2.552, 13.646], [9.066, 1.729, 13.529], [3.349, 10.65, 0.463], [3.41, 14.922, 7.217], [0.034, 10.275, 3.021], [10.341, 5.575, 10.192], [11.266, 14.17, 8.766], [15.123, 5.03, 1.026], [2.483, 5.706, 3.102], [2.885, 14.191, 2.554], [4.085, 6.274, 0.869], [0.216, 14.57, 2.174], [0.777, 10.065, 6.57], [6.466, 14.327, 3.165], [12.934, 0.944, 5.477], [8.639, 3.35, 5.098], [10.633, 14.689, 6.134], [10.207, 6.854, 6.673]]}}, "run_times": ["melt and quench on a learned NEP in LAMMPS, and an anneal on PET-MAD-S 1.6, 6 runs (100 atoms): 1,088 to 1,328 s each on 4 vCPUs (AMD EPYC).", "r²SCAN+rVV10 relaxation in VASP, 6 runs (100 atoms): 1,468 to 2,317 s each on 16 vCPUs (AMD EPYC, Intel Xeon).", "r²SCAN response to a field in VASP, with no result: 152 s on 16 vCPUs (AMD EPYC).", "r²SCAN+rVV10 elastic constants in VASP, 6 runs (100 atoms): 778 to 1,574 s each on 16 vCPUs (AMD EPYC, Intel Xeon).", "HSE06 levels in VASP, 4 runs (100 atoms): 214 to 280 s each on 16 vCPUs (AMD EPYC, Intel Xeon).", "r²SCAN optical spectrum in VASP, 4 runs (100 atoms): 811 to 1,028 s each on 16 vCPUs (AMD EPYC).", "r²SCAN response to a field in VASP, 3 runs (100 atoms): 2,574 to 4,376 s each on 16 vCPUs (AMD EPYC, Intel Xeon).", "r²SCAN+rVV10 force constants in VASP, 3 runs (100 atoms): 531 to 801 s each on 16 vCPUs (AMD EPYC, Intel Xeon)."]}